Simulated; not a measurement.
{"material": "Al0.67Sc0.33N with C on 4.17% of the anion sites and O on 4.17% of the anion sites, stress-free", "series": ["Wurtzites with 2 C on anion sites and 2 O on anion sites, in a cell of 48 formula units, stress-free: the host changes", "Al0.67Sc0.33N with n C on anion sites and n O on anion sites, in a cell of 48 formula units, stress-free: the number n changes"], "method": "Plane-wave PAW DFT in our DFT code, with static nuclei, in a neutral periodic cell of 48 formula units, Al32Sc16C2N44O2. Structures were searched with the learned potential PET-MAD, which also proposed the steps, and relaxed on r²SCAN+rVV10's forces at the k-point (¼, ¼, ¼). Values in r²SCAN, PBEsol and LDA are each relaxed again in that functional, on its own lattice, and HSE06's are single points on the r²SCAN+rVV10 structures. Energies, gaps and charges are taken on four k-points that include Γ, after a search for lower electronic states, which also tries spin in the main method, and in the others if the gap is narrow. A gap is between the last filled and the first empty level there, a defect's included. The smooth cutoff is centred at 570 eV, or 510 eV in HSE06. The cell's size and c/a are free, and it keeps its hexagonal or cubic shape. The cations are in one fixed quasi-random arrangement. Coordinations are Hoppe's effective ones, with their weighted bond lengths. PET-MAD tried each compensating vacancy or guest anion on each site in turn, separately in each stress-free phase. The layered structure is the wurtzite's own cell, relaxed with each column's mean buckling held at zero, so it needn't be a minimum. Rock salt and zinc blende have a quasi-random arrangement of their own. Two cells' levels are lined up by the mean electrostatic potential at their N atoms. There is no vibrational, surface or interface energy.", "known_errors": ["The checks against measurements give mean differences, for r²SCAN+rVV10 unless another method is named. Our marks were set beforehand. A value's is in brackets, and changes between compositions or stresses have to be within 50% of their size, with 80% going the right way.", "The lattice constant a, against AlScN and GaScN films: 0.8% off on 13 values (mark 1%); the changes are 31% off; 9 of 9 go the right way. This met our marks.", "The ratio c/a, against AlScN, AlBN, GaScN and ZnMgO films: 0.9% off on 20 values (mark 1.5%); the changes are 33% off; 12 of 12 go the right way. This met our marks.", "The HSE06 gap, against AlScN, AlBN, AlYN and ZnMgO films: 12% off on 13 values (mark 10%); the changes are 39% off; 7 of 8 go the right way. This missed our marks.", "The dopant's share past which rock salt is lower than wurtzite, against where it first appears in films: 33% off on 4 values (mark 25%). This missed our marks. It's 49% against 35 to 40% in AlScN, 37% against 58% in ZnMgO, and 19% against 30% in AlCrN.", "Other dopants weren't checked, nor the effects of vacancies or strain.", "VASP's r²SCAN+rVV10 differs by 1% on 7 energies (of 339 meV per formula unit on average).", "In undoped crystals, on 33 energies (of 350 meV per formula unit on average), the differences from the RPA are 3% for r²SCAN+rVV10, 5% for r²SCAN, 9% for PBEsol, 6% for LDA and 4% for HSE06.", "A doped cell's stress-free phases are searched twice, the second time harder. So a lower form may remain.", "Another quasi-random arrangement of the dopants changed 36 energies between phases by 5% on average, and 27 meV per formula unit at most."], "energy_over_the_wurtzite_phase_meV_per_formula_unit": {"layered hexagonal (held flat)": {"r²SCAN+rVV10": 87.0, "r²SCAN": 96.4, "PBEsol": 53.5, "LDA": 45.6, "HSE06": 85.5, "methods_agree_on_the_sign": "yes"}, "rock salt": {"r²SCAN+rVV10": 118.1, "r²SCAN": 161.9, "PBEsol": 42.6, "LDA": 20.7, "HSE06": 126.6, "methods_agree_on_the_sign": "yes"}, "zinc blende": {"r²SCAN+rVV10": 122.7, "r²SCAN": 120.5, "PBEsol": 116.3, "LDA": 122.3, "HSE06": 126.3, "methods_agree_on_the_sign": "yes"}}, "lowest_of_these": {"r²SCAN+rVV10": "wurtzite", "r²SCAN": "wurtzite", "PBEsol": "wurtzite", "LDA": "wurtzite", "HSE06": "wurtzite"}, "changes": {"from": "AlN with Sc on 33.3% of the cation sites, stress-free", "the layered hexagonal (held flat) phase's energy over the wurtzite phase's, in meV per formula unit": {"r²SCAN+rVV10": 11.4, "r²SCAN": 10.1, "PBEsol": 12.8, "LDA": 14.6, "HSE06": 11.4, "methods_agree_on_the_sign": "yes"}, "the rock salt phase's energy over the wurtzite phase's, in meV per formula unit": {"r²SCAN+rVV10": 16.2, "r²SCAN": 14.5, "PBEsol": 16.2, "LDA": 17.4, "HSE06": 17.6, "methods_agree_on_the_sign": "yes"}, "the zinc blende phase's energy over the wurtzite phase's, in meV per formula unit": {"r²SCAN+rVV10": 19.1, "r²SCAN": 18.4, "PBEsol": 17.4, "LDA": 19.1, "HSE06": 19.4, "methods_agree_on_the_sign": "yes"}, "the wurtzite phase's gap, in eV": {"r²SCAN+rVV10": -0.87, "r²SCAN": -0.9, "PBEsol": -0.78, "LDA": -0.81, "HSE06": -0.91, "methods_agree_on_the_sign": "yes"}, "the wurtzite phase's last filled and first empty levels, in eV": {"HSE06": [0.7, -0.2]}}, "phases": {"wurtzite": {"search": "PET-MAD relaxed 251 starts, of which 251 kept this phase, and r²SCAN+rVV10 refined 18.", "r²SCAN+rVV10": {"a_A": 3.275, "c_A": 4.958, "c_over_a": 1.514, "mean_u": 0.3995, "least_and_most_buckling_of_a_column_A": [0.27, 0.6], "volume_per_cation_site_A3": 23.03, "by_element": {"Al": {"coordination": 4.0, "bond_A": 1.909, "bader_charge_e": 2.49}, "Sc": {"coordination": 4.1, "bond_A": 2.084, "bader_charge_e": 1.89}, "N": {"coordination": 3.8, "bond_A": 1.946, "bader_charge_e": -2.29}, "O": {"coordination": 3.6, "bond_A": 1.954, "bader_charge_e": -1.57}, "C": {"coordination": 4.1, "bond_A": 2.003, "bader_charge_e": -2.93}}}, "r²SCAN": {"a_A": 3.277, "c_A": 4.976}, "PBEsol": {"a_A": 3.283, "c_A": 4.935}, "LDA": {"a_A": 3.259, "c_A": 4.88}, "gap_eV": {"r²SCAN+rVV10": 2.83, "r²SCAN": 2.85, "PBEsol": 2.41, "LDA": 2.33, "HSE06": 3.67}, "lowest_sites_found": [{"what": "O", "bonded_sites": ["Al", "Al", "Sc", "Sc"]}, {"what": "C", "bonded_sites": ["Al", "Al", "Al", "Al"]}, {"what": "O", "bonded_sites": ["Al", "Sc", "Sc", "Sc"]}, {"what": "C", "bonded_sites": ["Al", "Al", "Al", "Sc"]}]}, "layered hexagonal (held flat)": {"r²SCAN+rVV10": {"a_A": 3.423, "c_A": 4.326, "c_over_a": 1.264, "mean_u": 0.5, "least_and_most_buckling_of_a_column_A": [0.0, 0.0], "volume_per_cation_site_A3": 21.95, "by_element": {"Al": {"coordination": 4.4, "bond_A": 1.971, "bader_charge_e": 2.5}, "Sc": {"coordination": 4.8, "bond_A": 2.111, "bader_charge_e": 1.88}, "N": {"coordination": 4.5, "bond_A": 2.009, "bader_charge_e": -2.31}, "O": {"coordination": 3.7, "bond_A": 2.018, "bader_charge_e": -1.54}, "C": {"coordination": 4.8, "bond_A": 2.024, "bader_charge_e": -2.86}}}, "r²SCAN": {"a_A": 3.427, "c_A": 4.334}, "PBEsol": {"a_A": 3.429, "c_A": 4.312}, "LDA": {"a_A": 3.403, "c_A": 4.268}, "gap_eV": {"r²SCAN+rVV10": 1.5, "r²SCAN": 1.52, "PBEsol": 1.11, "LDA": 1.01, "HSE06": 2.34}, "last_filled_and_first_empty_levels'_shifts_from_the_wurtzite_phase_eV": {"HSE06": [0.92, -0.41]}}, "rock salt": {"search": "PET-MAD relaxed 251 starts, of which 251 kept this phase, and r²SCAN+rVV10 refined 18.", "r²SCAN+rVV10": {"a_A": 4.222, "volume_per_cation_site_A3": 18.82, "by_element": {"Al": {"coordination": 5.8, "bond_A": 2.064, "bader_charge_e": 2.52}, "Sc": {"coordination": 5.9, "bond_A": 2.167, "bader_charge_e": 1.89}, "N": {"coordination": 5.8, "bond_A": 2.094, "bader_charge_e": -2.32}, "C": {"coordination": 5.8, "bond_A": 2.094, "bader_charge_e": -2.81}, "O": {"coordination": 4.7, "bond_A": 2.083, "bader_charge_e": -1.62}}}, "r²SCAN": {"a_A": 4.229}, "PBEsol": {"a_A": 4.221}, "LDA": {"a_A": 4.185}, "gap_eV": {"r²SCAN+rVV10": 1.61, "r²SCAN": 1.63, "PBEsol": 1.16, "LDA": 1.08, "HSE06": 2.38}, "last_filled_and_first_empty_levels'_shifts_from_the_wurtzite_phase_eV": {"HSE06": [0.61, -0.69]}, "lowest_sites_found": [{"what": "C", "bonded_sites": ["Al", "Al", "Al", "Al", "Al", "Sc"]}, {"what": "O", "bonded_sites": ["Al", "Al", "Al", "Sc", "Sc", "Sc"]}, {"what": "C", "bonded_sites": ["Al", "Al", "Al", "Sc", "Sc", "Sc"]}, {"what": "O", "bonded_sites": ["Al", "Al", "Al", "Al", "Sc", "Sc"]}]}, "zinc blende": {"search": "PET-MAD relaxed 251 starts, of which 251 kept this phase, and r²SCAN+rVV10 refined 18.", "r²SCAN+rVV10": {"a_A": 4.538, "volume_per_cation_site_A3": 23.36, "by_element": {"Al": {"coordination": 4.0, "bond_A": 1.916, "bader_charge_e": 2.48}, "Sc": {"coordination": 4.0, "bond_A": 2.07, "bader_charge_e": 1.88}, "N": {"coordination": 3.8, "bond_A": 1.95, "bader_charge_e": -2.27}, "C": {"coordination": 4.0, "bond_A": 1.957, "bader_charge_e": -3.02}, "O": {"coordination": 3.9, "bond_A": 2.03, "bader_charge_e": -1.53}}}, "r²SCAN": {"a_A": 4.544}, "PBEsol": {"a_A": 4.54}, "LDA": {"a_A": 4.502}, "gap_eV": {"r²SCAN+rVV10": 2.35, "r²SCAN": 2.38, "PBEsol": 1.99, "LDA": 1.96, "HSE06": 3.01}, "last_filled_and_first_empty_levels'_shifts_from_the_wurtzite_phase_eV": {"HSE06": [0.07, -0.59]}, "lowest_sites_found": [{"what": "C", "bonded_sites": ["Al", "Al", "Al", "Al"]}, {"what": "O", "bonded_sites": ["Al", "Sc", "Sc", "Sc"]}, {"what": "C", "bonded_sites": ["Al", "Al", "Al", "Al"]}, {"what": "O", "bonded_sites": ["Al", "Sc", "Sc", "Sc"]}]}}, "r²SCAN+rVV10_structure_of_the_wurtzite_phase": {"cell_A": [[9.826, 0.0, 0.0], [0.0, 11.346, 0.0], [0.0, 0.0, 9.917]], "fractional_positions": {"Al": "0.9983 0.0107 0.0037; 0.1669 0.2432 0.0030; 0.9980 0.1622 0.2530; 0.9886 0.0099 0.5066; 0.1544 0.2552 0.5026; 0.9956 0.1710 0.7533; 0.1666 0.4112 0.7562; 0.9911 0.6707 0.2603; 0.1555 0.9261 0.2515; 0.9912 0.4942 0.5167; 0.9942 0.6704 0.7407; 0.1602 0.9214 0.7534; 0.3323 0.1705 0.2622; 0.5081 0.4085 0.2614; 0.5115 0.2479 0.5013; 0.3406 0.4960 0.0114; 0.5030 0.7463 0.9989; 0.5129 0.9177 0.2591; 0.5142 0.7499 0.5087; 0.5039 0.9108 0.7454; 0.8324 0.2447 0.0025; 0.6698 0.1612 0.2585; 0.6750 0.9984 0.5065; 0.8328 0.2496 0.5043; 0.6746 0.1632 0.7490; 0.8286 0.4108 0.7542; 0.6596 0.4961 0.0015; 0.8367 0.9215 0.2585; 0.6775 0.4998 0.5065; 0.8286 0.7507 0.5095; 0.6721 0.6654 0.7529; 0.8384 0.9223 0.7486", "Sc": "0.1584 0.4153 0.2332; 0.9967 0.4962 0.9661; 0.1609 0.7566 0.0072; 0.1554 0.7537 0.4911; 0.3345 0.9982 0.0054; 0.5001 0.2523 0.0003; 0.3399 0.9984 0.4732; 0.3299 0.1616 0.7304; 0.5046 0.4161 0.7390; 0.3401 0.6750 0.2443; 0.3305 0.4941 0.4852; 0.3309 0.6676 0.7452; 0.6684 0.9996 0.9955; 0.8343 0.4136 0.2416; 0.8298 0.7579 0.9925; 0.6723 0.6664 0.2477", "N": "0.9951 0.0029 0.1970; 0.1632 0.2343 0.1952; 0.9956 0.1669 0.4455; 0.1438 0.4130 0.4430; 0.0004 0.0069 0.6945; 0.1493 0.2541 0.6930; 0.9992 0.1718 0.9456; 0.1833 0.4068 0.9596; 0.9942 0.5226 0.1791; 0.1502 0.7607 0.2228; 0.9809 0.6575 0.4527; 0.1498 0.7606 0.7030; 0.1521 0.9265 0.9449; 0.5033 0.2458 0.2142; 0.3316 0.1854 0.4610; 0.5203 0.4107 0.4555; 0.3317 0.9792 0.6924; 0.5166 0.2392 0.6923; 0.3247 0.1687 0.9413; 0.4977 0.4266 0.9476; 0.3482 0.4920 0.2110; 0.5105 0.7641 0.1880; 0.3452 0.6791 0.4587; 0.5255 0.9083 0.4515; 0.3208 0.4927 0.6929; 0.5163 0.7492 0.6978; 0.3366 0.6609 0.9686; 0.5012 0.9013 0.9351; 0.6733 0.0000 0.2073; 0.8337 0.2338 0.1938; 0.6726 0.1615 0.4503; 0.8328 0.4122 0.4542; 0.6710 0.9986 0.7001; 0.8327 0.2473 0.6958; 0.6761 0.1704 0.9385; 0.8142 0.4050 0.9513; 0.6551 0.4918 0.1919; 0.8451 0.7636 0.1996; 0.6715 0.6642 0.4574; 0.8384 0.9161 0.4533; 0.6813 0.5071 0.6961; 0.8319 0.7563 0.7049; 0.6597 0.6577 0.9475; 0.8486 0.9284 0.9371", "O": "0.1385 0.9311 0.4424; 0.9981 0.6757 0.9300", "C": "0.9981 0.4997 0.7209; 0.3354 0.9979 0.2312"}}, "run_times": ["one phase's search with PET-MAD, and its r²SCAN+rVV10 relaxations in our DFT code, 6 runs (96 atoms): 594 to 2,414 s each on 8 vCPUs (AMD EPYC 9755, Intel Xeon).", "one route's r²SCAN+rVV10 relaxations and elastic bands in our DFT code, with starts and steps from PET-MAD (96 atoms): 810 s on 8 vCPUs (AMD EPYC 9755).", "r²SCAN+rVV10 single points in our DFT code, with a search for lower electronic states and Bader charges (96 atoms): 669 s on 8 vCPUs (AMD EPYC 9755).", "the phases, bands and saddle relaxed again in r²SCAN, in our DFT code, with steps from PET-MAD (96 atoms): 507 s on 8 vCPUs (AMD EPYC 9755).", "r²SCAN single points in our DFT code, with a search for lower electronic states (96 atoms): 391 s on 8 vCPUs (AMD EPYC 9755).", "the phases, bands and saddle relaxed again in PBEsol, in our DFT code, with steps from PET-MAD (96 atoms): 434 s on 8 vCPUs (AMD EPYC 9755).", "PBEsol single points in our DFT code, with a search for lower electronic states (96 atoms): 80 s on 8 vCPUs (AMD EPYC 9755).", "the phases, bands and saddle relaxed again in LDA, in our DFT code, with steps from PET-MAD (96 atoms): 520 s on 8 vCPUs (AMD EPYC 9755).", "LDA single points in our DFT code, with a search for lower electronic states (96 atoms): 71 s on 8 vCPUs (AMD EPYC 9755).", "HSE06 single points in our DFT code, with a search for lower electronic states (96 atoms): 41 s on one H100."]}